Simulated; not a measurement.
{"formula": "In2W3O12", "space_group": "Pbcn", "property": "vacancy", "of": {"defect": "In vacancy", "charge": 0}, "method": {"name": "r²SCAN supercell, relaxed in a fixed cell", "program": "dft", "known_error": "In 25 pure metals the vacancy's energy was 0.3 eV from the measured one on average and up to 1.1 eV off, and five vacancies other than O's in compounds with a gap were 0.2 to 1.1 eV too low; no alloy or metallic compound was checked, and of magnetic compounds only two oxides, whose O vacancies were 0.3 and 0.9 eV too high."}, "notes": ["Only the neutral defect was calculated, though in a crystal with a gap a charged one may cost less.", "The values leave out spin–orbit coupling.", "The remaining notes are on the crystal's structure and ground state.", "In a wide-gap oxide of Ti, V, Nb, Ta, Mo or W, the gap in r²SCAN is typically 0 to 15% below the measured edge of absorption, by our tests."], "values": {"formation_energy_with_its_atom_put_in_its_element_eV": null, "element_as": null, "change_of_net_moment_muB": null}, "structure": {"cell": {"a": 13.412, "b": 9.7, "c": 9.796}, "sites": [["In", "8d", 0.1191, 0.2508, 0.0362], ["W", "4c", 0, 0.5243, 0.25], ["W", "8d", 0.1453, 0.1012, 0.3791], ["O", "8d", 0.0282, 0.175, 0.4184], ["O", "8d", 0.0574, 0.3718, 0.876], ["O", "8d", 0.0924, 0.4181, 0.1742], ["O", "8d", 0.1402, 0.0798, 0.9039], ["O", "8d", 0.1736, 0.1334, 0.2049], ["O", "8d", 0.2372, 0.1749, 0.4866]], "relaxed_in": "r²SCAN", "starting_structure": "a calculated one from the Materials Project"}, "ground_state": {"method": "r²SCAN", "program": "dft", "energy_above_hull_meV_per_atom": 9, "magnetic_order": "none"}, "notes_on_the_results": {"notes": ["Its energy isn't settled. Of the 105 atoms over 5.0 Å away, it moves 3 by more than the 0.5 Å that is allowed. The largest such move is O's 0.67 Å, so the supercell may be too small for it, or the crystal unstable. In a supercell of 136 atoms that repeats every 13.8 Å, the calculation gave 9.44 eV for the vacancy, against tetragonal In (space group I4/mmm). The cell's net moment changed by 1.00 μB. A lone vacancy's energy in this crystal may be very different, so nothing here counts as a value. A learned potential (PET-OMat) gave DFT its first guess. Four further starting structures for DFT had a new bond between two of the vacancy's anions. Those gave no clearly lower form."]}, "run_times": {"this_property": ["The learned potential PET-OMat, relaxations of a supercell with a vacancy (135 atoms, 1 defect position): 7.6 min on 16 vCPUs (AMD EPYC).", "r²SCAN relaxation in a fixed cell, 13 runs (4 k-points): from 2.2 min (135 atoms, spin-polarised, 5 steps) to 12 min (135 atoms, spin-polarised, 26 steps) on 16 vCPUs (AMD EPYC), summing to 67 min.", "r²SCAN single point, 18 runs: from 13 s (68 atoms, 8 k-points) to 3.3 min (135 atoms, 9 k-points, spin-polarised) on 16 vCPUs (AMD EPYC), summing to 35 min.", "Together these used 29 vCPU-hours.", "Its runs, timed or not, include those on the perfect crystal, but not any shared ones behind its element's energy."]}}